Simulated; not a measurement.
{"formula": "CsMn4As3", "space_group": "P4/mmm", "property": "band gap", "method": {"name": "HSE06, without phonons or spin–orbit coupling", "program": "dft", "known_error": "We have no test on such magnets, and in our tests on 44 magnetic insulators of 3d metals HSE06 missed the measured gap by 0.7 eV on average."}, "notes": ["The remaining notes are on the crystal's structure and ground state.", "r²SCAN can choose the wrong magnetic order, or give one to a crystal that really has none."], "values": {"band_gap_eV": 1.21, "gap_type": "direct", "valence_top_at": "Γ", "conduction_bottom_at": "Γ", "least_direct_gap_eV": 1.21}, "structure": {"cell": {"a": 4.233, "c": 10.618}, "sites": [["Cs", "1a", 0, 0, 0], ["Mn", "4i", 0, 0.5, 0.3534], ["As", "1b", 0, 0, 0.5], ["As", "2h", 0.5, 0.5, 0.2247]], "relaxed_in": "r²SCAN", "starting_structure": "a calculated one from the Open Quantum Materials Database"}, "ground_state": {"method": "r²SCAN", "program": "dft", "energy_above_hull_meV_per_atom": 0, "band_gap_eV": 0.67, "magnetic_order": "antiferromagnetic"}, "run_times": {"this_property": ["HSE06 single point with band energies (8 atoms, 36 k-points, bands at 4 k-points, spin-polarised): 27 s on 16 vCPUs (Intel Xeon)."]}}